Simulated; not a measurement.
{"formula": "SrGeO3", "space_group": "P2_12_12_1", "property": "Raman spectrum", "method": {"name": "harmonic modes at Γ, from force constants, Born charges and Raman tensors by perturbation theory in r²SCAN, with Placzek's formula for a powder's areas at 532 nm and 300 K, off resonance", "program": "The DFT code, with our own scripts for the modes, their symmetries and their areas", "known_error": "In our tests on 40 insulators, half of 110 measured Raman lines were met within 1.4%, and nine in ten within 7%; the line of largest area was the one that is measured strongest in 8 of 10 crystals (whose spectra we took from memory), and no efficiency was set against a measured one."}, "notes": ["Strongest means of largest area. Widths aren't calculated, and a narrow line may stand taller.", "Only a few kinds of bond are examined in naming a mode's motion, so it may also stretch others.", "Stability away from Γ wasn't calculated.", "The remaining notes are on the crystal's structure and ground state.", "The gap in r²SCAN is typically 20 to 30% too narrow, by our tests."], "caution": "Some of these results are doubtful; see the notes after them.", "structure": {"cell": {"a": 4.379, "b": 5.532, "c": 12.379}, "sites": [["Sr", "4a", 0.2186, 0.1742, 0.3635], ["Ge", "4a", 0.1769, 0.8152, 0.5806], ["O", "4a", 0.2292, 0.2841, 0.9453], ["O", "4a", 0.2308, 0.1236, 0.585], ["O", "4a", 0.2523, 0.3805, 0.1855]], "relaxed_in": "r²SCAN", "starting_structure": "a guess, made by putting other elements into another crystal's structure, and relaxing or resizing it with learned potentials"}, "values": {"lines_allowed_by_symmetry": 57, "strongest_line_cm-1": 493, "strongest_line_percent_of_area": 30, "strongest_line_efficiency_1e-9_per_cm_per_sr": 99, "total_efficiency_1e-9_per_cm_per_sr": 330, "lines": [{"frequency_cm-1": 46, "symmetry": "B1", "area_percent_of_strongest": null, "kinetic_energy_and_motion": "Ge 40%, Sr 36%, O 24%"}, {"frequency_cm-1": 50, "symmetry": "A", "area_percent_of_strongest": null, "kinetic_energy_and_motion": "Sr 44%, Ge 37%, O 19%"}, {"frequency_cm-1": 83, "symmetry": "A", "area_percent_of_strongest": 3, "kinetic_energy_and_motion": "Sr 76%"}, {"frequency_cm-1": 90, "symmetry": "B2", "area_percent_of_strongest": "<1", "kinetic_energy_and_motion": "Sr 76%, O 23%"}, {"frequency_cm-1": 94, "symmetry": "B1", "area_percent_of_strongest": "<1", "kinetic_energy_and_motion": "Sr 92%"}, {"frequency_cm-1": 98, "symmetry": "B3", "area_percent_of_strongest": "<1", "kinetic_energy_and_motion": "Sr 73%, Ge 17%"}, {"frequency_cm-1": 104, "symmetry": "B2", "area_percent_of_strongest": "<1", "kinetic_energy_and_motion": "Sr 90%"}, {"frequency_cm-1": 110, "symmetry": "A", "area_percent_of_strongest": 2, "kinetic_energy_and_motion": "Sr 57%, Ge 23%, O 20%"}, {"frequency_cm-1": 114, "symmetry": "B2", "area_percent_of_strongest": "<1", "kinetic_energy_and_motion": "Ge 70%, O 25%"}, {"frequency_cm-1": 115, "symmetry": "B3", "area_percent_of_strongest": "<1", "kinetic_energy_and_motion": "Sr 61%, Ge 23%, O 16%"}, {"frequency_cm-1": 121, "symmetry": "A", "area_percent_of_strongest": "<1", "kinetic_energy_and_motion": "Sr 72%, O 21%"}, {"frequency_cm-1": 127, "symmetry": "B1", "area_percent_of_strongest": "<1", "kinetic_energy_and_motion": "Sr 53%, Ge 24%, O 22%"}, {"frequency_cm-1": 135, "symmetry": "B3", "area_percent_of_strongest": "<1", "kinetic_energy_and_motion": "Sr 64%, O 23%"}, {"frequency_cm-1": 146, "symmetry": "B2", "area_percent_of_strongest": "<1", "kinetic_energy_and_motion": "Sr 45%, O 38%, Ge 17%"}, {"frequency_cm-1": 163, "symmetry": "B1", "area_percent_of_strongest": "<1", "kinetic_energy_and_motion": "Sr 63%, O 23%"}, {"frequency_cm-1": 163, "symmetry": "A", "area_percent_of_strongest": 3, "kinetic_energy_and_motion": "Ge 44%, O 35%, Sr 21%"}, {"frequency_cm-1": 164, "symmetry": "B3", "area_percent_of_strongest": 3, "kinetic_energy_and_motion": "O 40%, Ge 30%, Sr 30%"}, {"frequency_cm-1": 201, "symmetry": "B1", "area_percent_of_strongest": 2, "kinetic_energy_and_motion": "O 73%, Ge 23%"}, {"frequency_cm-1": 203, "symmetry": "A", "area_percent_of_strongest": 2, "kinetic_energy_and_motion": "O 59%, Ge 30%"}, {"frequency_cm-1": 210, "symmetry": "B2", "area_percent_of_strongest": "<1", "kinetic_energy_and_motion": "O 63%, Sr 34%"}, {"frequency_cm-1": 211, "symmetry": "B3", "area_percent_of_strongest": "<1", "kinetic_energy_and_motion": "O 72%, Ge 17%"}, {"frequency_cm-1": 215, "symmetry": "B2", "area_percent_of_strongest": 2, "kinetic_energy_and_motion": "O 53%, Ge 45%"}, {"frequency_cm-1": 226, "symmetry": "B1", "area_percent_of_strongest": "<1", "kinetic_energy_and_motion": "O 69%, Ge 27%"}, {"frequency_cm-1": 227, "symmetry": "A", "area_percent_of_strongest": 5, "kinetic_energy_and_motion": "O 74%, Ge 19%"}, {"frequency_cm-1": 234, "symmetry": "B3", "area_percent_of_strongest": 4, "kinetic_energy_and_motion": "O 55%, Ge 37%"}, {"frequency_cm-1": 275, "symmetry": "B1", "area_percent_of_strongest": 4, "kinetic_energy_and_motion": "O 67%, Ge 32%"}, {"frequency_cm-1": 279, "symmetry": "B2", "area_percent_of_strongest": "<1", "kinetic_energy_and_motion": "O 64%, Ge 32%"}, {"frequency_cm-1": 284, "symmetry": "B3", "area_percent_of_strongest": 2, "kinetic_energy_and_motion": "O 75%, Ge 24%"}, {"frequency_cm-1": 288, "symmetry": "A", "area_percent_of_strongest": 3, "kinetic_energy_and_motion": "O 89%"}, {"frequency_cm-1": 293, "symmetry": "B3", "area_percent_of_strongest": 5, "kinetic_energy_and_motion": "O 70%, Ge 29%"}, {"frequency_cm-1": 303, "symmetry": "A", "area_percent_of_strongest": 14, "kinetic_energy_and_motion": "O 66%, Ge 26%"}, {"frequency_cm-1": 313, "symmetry": "B1", "area_percent_of_strongest": "<1", "kinetic_energy_and_motion": "O 84%, Ge 15%"}, {"frequency_cm-1": 338, "symmetry": "A", "area_percent_of_strongest": 6, "kinetic_energy_and_motion": "O 80%, Ge 18%"}, {"frequency_cm-1": 341, "symmetry": "B3", "area_percent_of_strongest": "<1", "kinetic_energy_and_motion": "O 87%"}, {"frequency_cm-1": 341, "symmetry": "B2", "area_percent_of_strongest": "<1", "kinetic_energy_and_motion": "O 96%"}, {"frequency_cm-1": 347, "symmetry": "B2", "area_percent_of_strongest": 6, "kinetic_energy_and_motion": "O 83%, Ge 17%"}, {"frequency_cm-1": 348, "symmetry": "B1", "area_percent_of_strongest": 13, "kinetic_energy_and_motion": "O 86%"}, {"frequency_cm-1": 351, "symmetry": "A", "area_percent_of_strongest": 19, "kinetic_energy_and_motion": "O 80%, Ge 19%"}, {"frequency_cm-1": 392, "symmetry": "B3", "area_percent_of_strongest": 1, "kinetic_energy_and_motion": "O 81%"}, {"frequency_cm-1": 401, "symmetry": "B2", "area_percent_of_strongest": "<1", "kinetic_energy_and_motion": "O 79%, Ge 20%"}, {"frequency_cm-1": 410, "symmetry": "B1", "area_percent_of_strongest": "<1", "kinetic_energy_and_motion": "O 77%, Ge 21%"}, {"frequency_cm-1": 493, "symmetry": "A", "area_percent_of_strongest": 100, "kinetic_energy_and_motion": "O 84%, Ge 16%; stretches Ge–O"}, {"frequency_cm-1": 493, "symmetry": "B3", "area_percent_of_strongest": "<1", "kinetic_energy_and_motion": "O 84%, Ge 16%; stretches Ge–O"}, {"frequency_cm-1": 594, "symmetry": "B1", "area_percent_of_strongest": "<1", "kinetic_energy_and_motion": "O 83%, Ge 17%; stretches Ge–O"}, {"frequency_cm-1": 617, "symmetry": "B2", "area_percent_of_strongest": "<1", "kinetic_energy_and_motion": "O 88%; stretches Ge–O"}, {"frequency_cm-1": 685, "symmetry": "A", "area_percent_of_strongest": 11, "kinetic_energy_and_motion": "O 95%; stretches Ge–O"}, {"frequency_cm-1": 685, "symmetry": "B3", "area_percent_of_strongest": "<1", "kinetic_energy_and_motion": "O 95%; stretches Ge–O"}, {"frequency_cm-1": 736, "symmetry": "B1", "area_percent_of_strongest": "<1", "kinetic_energy_and_motion": "O 89%; stretches Ge–O"}, {"frequency_cm-1": 764, "symmetry": "B2", "area_percent_of_strongest": "<1", "kinetic_energy_and_motion": "O 85%, Ge 15%; stretches Ge–O"}, {"frequency_cm-1": 781, "symmetry": "B2", "area_percent_of_strongest": "<1", "kinetic_energy_and_motion": "O 94%; stretches Ge–O"}, {"frequency_cm-1": 787, "symmetry": "A", "area_percent_of_strongest": 92, "kinetic_energy_and_motion": "O 88%; stretches Ge–O"}, {"frequency_cm-1": 787, "symmetry": "B1", "area_percent_of_strongest": "<1", "kinetic_energy_and_motion": "O 92%; stretches Ge–O"}, {"frequency_cm-1": 792, "symmetry": "B3", "area_percent_of_strongest": "<1", "kinetic_energy_and_motion": "O 90%; stretches Ge–O"}, {"frequency_cm-1": 794, "symmetry": "A", "area_percent_of_strongest": 23, "kinetic_energy_and_motion": "O 80%, Ge 20%; stretches Ge–O"}, {"frequency_cm-1": 796, "symmetry": "B1", "area_percent_of_strongest": "<1", "kinetic_energy_and_motion": "O 85%, Ge 15%; stretches Ge–O"}, {"frequency_cm-1": 810, "symmetry": "B2", "area_percent_of_strongest": "<1", "kinetic_energy_and_motion": "O 81%, Ge 18%; stretches Ge–O"}, {"frequency_cm-1": 813, "symmetry": "B3", "area_percent_of_strongest": 5, "kinetic_energy_and_motion": "O 78%, Ge 22%; stretches Ge–O"}], "optical_modes_by_where_symmetry_allows_them": {"Raman": "15A", "Raman and infrared": "14B1 + 14B2 + 14B3"}, "mean_electronic_permittivity": 3.04}, "ground_state": {"method": "r²SCAN", "program": "dft", "energy_above_hull_meV_per_atom": 38, "magnetic_order": "none"}, "notes_on_the_results": {"notes": ["Its lines under 50 cm⁻¹ aren't counted among the strongest, in the shares or in the efficiencies. They lie close to the laser's own line, and their areas go nearly as the inverse square of an unsure frequency. As calculated, and in percent of the strongest line above 50 cm⁻¹, those areas are under 1 at 46 and under 1 at 50 cm⁻¹.", "The line at 787 cm⁻¹ is 92% as strong as the strongest, so a small error could make them change places.", "In the vibration at 493 cm⁻¹, with the largest move of an atom taken as 0.1 Å, the first-order changes of length include 0.00 to +0.08 Å for Ge–O (1.72 to 1.81 Å long, and changing most at 1.81) and −0.02 to +0.01 Å for Sr–O (2.49 to 2.89 Å long, and changing most at 2.74).", "For the three strongest lines above 50 cm⁻¹, the sites with at least 15% of the kinetic energy are: O1 (81%) and Ge (16%) in the A line at 493 cm⁻¹; O3 (71%) and O2 (16%) in the A line at 787 cm⁻¹; O2 (69%) and Ge (20%) in the A line at 794 cm⁻¹. An element's sites are numbered in the structure's order.", "Polar modes are given at their transverse frequencies, with only the Raman area that is scattered within about 15 cm⁻¹ of those. Their longitudinal and oblique waves scatter at other frequencies, up to 854 cm⁻¹, and are left out of the lines, the total and the shares.", "The remaining notes are on the crystal's structure and ground state.", "The crystal lies 38 meV per atom above another structure of this formula, a measured one (COD 1530475) in space group P-1."]}, "run_times": {"this_property": ["r²SCAN DFPT Γ-point phonons, permittivity and Born charges with their ground state (20 atoms, 32 k-points, further k-points of its own for the field's response): 39 s on 16 vCPUs (AMD EPYC).", "r²SCAN DFPT Raman tensors and χ⁽²⁾ with their ground state (20 atoms, 24 k-points, 60-point k-mesh for the density and further k-points of its own for the field's response): 68 s on 16 vCPUs (AMD EPYC).", "Together these used 29 vCPU-minutes."]}}